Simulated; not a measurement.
{"formula": "CoSnS", "space_group": "Pmn2_1", "property": "phonon spectrum", "method": {"name": "harmonic phonons by finite displacements in r²SCAN", "program": "Our DFT code for the forces and phonopy 4.13 for the interpolation, with our own scripts for the force constants and sums", "known_error": "In our tests of r²SCAN, 11 of 136 crystals with a measured structure had an imaginary mode, and in 7 crystals whose lowest mode was at 20i to 73i cm⁻¹, VASP's lay within 9 cm⁻¹ of it."}, "notes": ["The force constants are from frozen waves at 8 distinct wavevectors, on a superlattice that is at least 6 Å across.", "The electrons are smeared by 0.15 eV, which weakens any anomaly that comes from the Fermi surface.", "The zone's boundary is listed only where a wave doubles the cell.", "In a metal an imaginary mode can depend on the functional: in our test on a compound without moments, one of about 70i cm⁻¹ in r²SCAN was a real 75 in PBEsol.", "The k-points can move a metal's low modes far: in our tests a denser mesh raised one by half in one metal, and made a large imaginary one real in another.", "The dispersion's lines are in the reciprocal axes of the conventional cell, and run from Γ up to the wave that doubles the primitive cell. A point with * is interpolated, which is least sure for the lowest branches, and can make a real mode imaginary. On a superlattice under 10 Å across, a low mode with * can be off by half or more, as one was in our test of HfVGe.", "A negative frequency is an imaginary one.", "Wavevectors q are in the reciprocal axes of the conventional cell.", "The values leave out spin–orbit coupling.", "The remaining notes are on the crystal's structure and ground state.", "r²SCAN puts the magnetic metals Cr, Fe and Co too low in energy beside many of their compounds, so this crystal's energy above the hull may be too high."], "caution": "Some of these results are doubtful; see the notes after them.", "values": {"has_imaginary_modes": true, "most_imaginary_frequency_cm-1": -102, "most_imaginary_at": "q = (1/2, 1/2, 0)", "highest_frequency_cm-1": 373, "optical_frequencies_at_gamma_cm-1": [90, 116, 124, 149, 185, 195, 209, 232, 249, 303, 309, 320, 334, 344, 368], "frequencies_at_zone_boundary_cm-1": {"q = (1/2, 1/2, 0)": [-102, -102, 101, 101, 135, 135, 166, 166, 208, 208, 230, 230, 297, 297, 335, 335, 358, 358], "q = (1/2, 0, 1/2)": [-93, -93, 102, 102, 139, 139, 160, 160, 219, 219, 238, 238, 292, 292, 333, 333, 356, 356], "q = (1/2, 0, 0)": [-89, -89, 104, 104, 139, 139, 144, 144, 218, 218, 237, 237, 292, 292, 341, 341, 353, 353], "q = (1/2, 1/2, 1/2)": [-88, -88, 108, 108, 134, 134, 148, 148, 214, 214, 239, 239, 295, 295, 330, 330, 355, 355], "q = (0, 0, 1/2)": [71, 71, 91, 91, 133, 133, 150, 150, 196, 196, 239, 239, 308, 308, 323, 323, 348, 348], "q = (0, 1/2, 0)": [76, 89, 90, 118, 123, 129, 140, 169, 179, 181, 246, 250, 304, 312, 323, 330, 340, 373], "q = (0, 1/2, 1/2)": [83, 83, 112, 112, 118, 118, 153, 153, 202, 202, 231, 231, 321, 321, 324, 324, 351, 351]}, "dispersion_cm-1": {"(ζ, 0, 0)": {"ζ = 0": [0, 0, 0, 90, 116, 124, 149, 185, 195, 209, 232, 249, 303, 309, 320, 334, 344, 368], "ζ = 1/8*": [34, 40, 48, 99, 117, 125, 147, 172, 196, 210, 231, 249, 300, 312, 317, 331, 347, 366], "ζ = 1/4*": [48, 68, 73, 113, 117, 129, 133, 144, 202, 214, 231, 249, 295, 308, 328, 333, 348, 359], "ζ = 3/8*": [-70, -34, 90, 106, 130, 135, 140, 144, 212, 217, 232, 245, 291, 298, 337, 344, 350, 351], "ζ = 11/24*": [-89, -82, 100, 107, 137, 139, 142, 145, 217, 218, 235, 240, 291, 293, 340, 343, 352, 353], "ζ = 1/2": [-89, -89, 104, 104, 139, 139, 144, 144, 218, 218, 237, 237, 292, 292, 341, 341, 353, 353]}, "(0, ζ, 0)": {"ζ = 0": [0, 0, 0, 90, 116, 124, 149, 185, 195, 209, 232, 249, 303, 309, 320, 334, 344, 368], "ζ = 1/8*": [27, 30, 43, 90, 117, 124, 147, 184, 190, 210, 230, 251, 303, 309, 321, 333, 343, 369], "ζ = 1/4*": [51, 58, 83, 90, 119, 124, 141, 181, 183, 203, 233, 254, 304, 310, 323, 332, 340, 371], "ζ = 3/8*": [69, 80, 89, 112, 123, 126, 134, 173, 182, 189, 240, 253, 305, 312, 323, 331, 340, 372], "ζ = 1/2": [76, 89, 90, 118, 123, 129, 140, 169, 179, 181, 246, 250, 304, 312, 323, 330, 340, 373]}, "(0, 0, ζ)": {"ζ = 0": [0, 0, 0, 90, 116, 124, 149, 185, 195, 209, 232, 249, 303, 309, 320, 334, 344, 368], "ζ = 1/8*": [21, 27, 40, 89, 116, 125, 149, 182, 194, 208, 232, 248, 303, 310, 319, 333, 344, 366], "ζ = 1/4*": [41, 52, 76, 86, 115, 130, 147, 174, 194, 206, 233, 247, 304, 313, 315, 331, 344, 360], "ζ = 3/8*": [58, 74, 80, 97, 118, 138, 143, 162, 194, 201, 235, 244, 305, 311, 318, 327, 344, 353], "ζ = 1/2": [71, 71, 91, 91, 133, 133, 150, 150, 196, 196, 239, 239, 308, 308, 323, 323, 348, 348]}}, "density_of_states": {"bin_width_cm-1": 20, "percent_of_modes": [0, 1, 2, 3, 6, 8, 10, 8, 2, 4, 7, 7, 4, 0, 4, 7, 10, 10, 1], "percent_imaginary": 4.1}, "mean_frequency_cm-1": null, "zero_point_energy_meV_per_atom": null, "vibrational_entropy_J_per_K_mol_atoms": null, "isochoric_heat_capacity_J_per_K_mol_atoms": null}, "structure": {"cell": {"a": 3.263, "b": 5.163, "c": 5.931}, "sites": [["Co", "2a", 0, 0.1923, 0], ["Sn", "2a", 0, 0.4434, 0.365], ["S", "2a", 0, 0.0474, 0.6378]], "relaxed_in": "r²SCAN", "starting_structure": "a calculated one from the Alexandria database"}, "ground_state": {"method": "r²SCAN", "program": "our DFT code", "energy_above_hull_meV_per_atom": 48, "magnetic_order": "none"}, "notes_on_the_results": {"notes": ["The imaginary modes weren't calculated again with more k-points, although too few can make one where the bands are steep.", "There are imaginary modes at 4 of the 8 wavevectors that were calculated. The lowest calculated mode is 102i cm⁻¹ at q = (1/2, 1/2, 0). It has 63% of its kinetic energy on Co, 20% on Sn and 17% on S. Co moves furthest. So the crystal, as calculated, would distort at 0 K, unless zero-point motion prevents it. Heat can make such a structure stable, which harmonic phonons can't show.", "The sums over the modes don't count as values, since they need every mode to be real. With every imaginary mode, which is 4.1% of all, taken as a real one of the same size, the sums over the zone give a mean frequency of 208 cm⁻¹, a zero-point energy of 38.7 meV per atom, and at 298 K an entropy of 29.6 and a heat capacity of 22.6 J/(K·mol of atoms). The lowest gap in the spectrum runs from 219 to 225 cm⁻¹.", "The remaining notes are on the crystal's structure and ground state.", "Another structure of this formula, one built by analogy with a form of CoGeS, in space group P2_1/c, lies 44 meV per atom below the crystal."]}, "run_times": {"this_property": ["Our DFT code, r²SCAN single point (6 atoms, 960 k-points): 28 s on 4 vCPUs (AMD EPYC).", "Our DFT code, r²SCAN single point, 53 runs: from 10 s (6 atoms, 960 k-points) to 42 s (12 atoms, 480 k-points) on 16 vCPUs, summing to 24 min.", "phonopy, phonon spectrum and thermal properties from given force constants (6 atoms): 2 s on 4 vCPUs (AMD EPYC).", "phonopy, phonon density of states from given force constants (6 atoms): 2 s on 4 vCPUs (AMD EPYC).", "phonopy, phonon dispersion from given force constants (6 atoms): 2 s on 4 vCPUs (AMD EPYC).", "Together these used 6.5 vCPU-hours."]}}